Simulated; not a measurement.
{"formula": "RuOF", "space_group": "P2_1/c", "property": "plasma frequency and Fermi velocity", "method": {"name": "r²SCAN", "program": "The DFT code and BoltzTraP2 26.3.1", "known_error": "In our tests on 28 metals, its plasma frequencies missed the measured ones by 13% in the median and were mostly too high, most of all in the magnets Fe and FeSn, at 1.7 and 2.6 times the measured."}, "notes": ["BoltzTraP2 interpolated the bands from 8400 irreducible k-points. The sums over the Fermi surface are at 300 K, without spin–orbit coupling. The plasma frequency is Drude's, unscreened. All electrons are taken to have one mean free path λ, which isn't calculated. Correlations that make electrons heavier are left out."], "values": {"plasma_frequency_eV": 1.67, "rms_fermi_velocity_1e5_m_per_s": 2.31, "resistivity_times_mean_free_path_1e-16_ohm_m2": 45.1, "lowest_plasma_frequency_eV": 1.05, "highest_plasma_frequency_eV": 2.41, "resistivity_times_mean_free_path_along_best_axis_1e-16_ohm_m2": 24.6, "resistivity_times_mean_free_path_along_worst_axis_1e-16_ohm_m2": 83.5}, "structure": {"cell": {"a": 5.039, "b": 4.688, "c": 5.66, "beta": 98.92}, "sites": [["Ru", "4e", 0.2364, 0.0272, 0.3654], ["O", "4e", 0.0849, 0.1976, 0.6352], ["F", "4e", 0.4061, 0.7115, 0.6092]], "relaxed_in": "r²SCAN", "starting_structure": "a calculated one from the Open Quantum Materials Database"}, "ground_state": {"method": "r²SCAN", "program": "dft", "energy_above_hull_meV_per_atom": 105, "magnetic_order": "none"}, "notes_on_the_results": {"notes": ["The plasma frequency is 2.41 eV at 13° from [101], 1.21 at 7° from [10−1] and 1.05 along b, with a root mean square of 1.67. On their own k-mesh, these sums have 0.22 states per eV and atom at the Fermi level.", "The resistivity times λ is 24.6 × 10⁻¹⁶ Ω m² at 12° from [101], 72.1 at 5° from [10−1] and 83.5 along b, with a harmonic mean of 45.1."]}, "run_times": {"this_property": ["r²SCAN single point with band energies, 13 runs (12 atoms, 336 k-points): from 10 s (bands at 165 k-points) to 30 s (bands at 2,100 k-points) on 16 vCPUs, summing to 4.0 min.", "BoltzTraP2, band interpolation and Boltzmann transport, 4 runs (12 atoms): from 3 s (4 bands, 165 irreducible k-points) to 63 s (5 bands, 3,136 irreducible k-points) on 4 vCPUs (AMD EPYC), summing to 76 s.", "BoltzTraP2, band interpolation and Boltzmann transport (12 atoms, 5 bands, 8,400 irreducible k-points): 3.0 min on 32 vCPUs (AMD EPYC).", "Together these used 2.8 vCPU-hours."]}}